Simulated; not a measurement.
{"formula": "BaCaTi2O6", "space_group": "Amm2", "property": "electric field gradients and quadrupole couplings", "method": {"name": "r²SCAN", "program": "dft", "known_error": "In our tests on 74 crystals, 83 quadrupole couplings of various elements lay typically 10% from the measured ones, and within 25% four times in five, though small ones can be far off."}, "notes": ["The gradients are for atoms at rest. Vzz is the tensor's principal value of largest size. A coupling is the size of eQVzz/h, for the isotope's tabulated quadrupole moment Q (Stone, IAEA, INDC(NDS)-0833, 2021). A site's number counts its element's sites in the structure's order.", "The remaining notes are on the crystal's structure and ground state.", "The gap in r²SCAN is typically 20 to 30% too narrow, by our tests."], "caution": "Some of these results are doubtful; see the notes after them.", "values": {"sites": {"Ba": {"Vzz_1e21_V_per_m2": -7.14, "asymmetry": 0.64, "isotope": "137Ba", "quadrupole_coupling_size_MHz": 40.8, "highest_NQR_line_MHz": 21.7}, "Ca": {"Vzz_1e21_V_per_m2": 1.88, "asymmetry": 0.51, "isotope": "43Ca", "quadrupole_coupling_size_MHz": 1.85, "highest_NQR_line_MHz": 0.386}, "Ti": {"Vzz_1e21_V_per_m2": 4.43, "asymmetry": 0.01, "Vzz_axis": "towards a neighbouring O", "isotope": "49Ti", "quadrupole_coupling_size_MHz": 26.5, "highest_NQR_line_MHz": 5.67}, "O1": {"Vzz_1e21_V_per_m2": -3.02, "asymmetry": 0.95, "isotope": "17O", "quadrupole_coupling_size_MHz": 1.87, "highest_NQR_line_MHz": 0.498}, "O2": {"Vzz_1e21_V_per_m2": 2.66, "asymmetry": 0.27, "isotope": "17O", "quadrupole_coupling_size_MHz": 1.65, "highest_NQR_line_MHz": 0.488}, "O3": {"Vzz_1e21_V_per_m2": 2.65, "asymmetry": 0.84, "isotope": "17O", "quadrupole_coupling_size_MHz": 1.64, "highest_NQR_line_MHz": 0.445}, "O4": {"Vzz_1e21_V_per_m2": -0.34, "asymmetry": 0.77, "isotope": "17O", "quadrupole_coupling_size_MHz": 0.208, "highest_NQR_line_MHz": 0.057}}}, "structure": {"cell": {"a": 3.828, "b": 7.652, "c": 8.689}, "sites": [["Ba", "2a", 0, 0, 0], ["Ca", "2a", 0, 0, 0.4378], ["Ti", "4e", 0.5, 0.2386, 0.7302], ["O", "2b", 0.5, 0, 0.2481], ["O", "2b", 0.5, 0, 0.7929], ["O", "4d", 0, 0.2444, 0.271], ["O", "4e", 0.5, 0.213, 0.5264]], "relaxed_in": "r²SCAN", "starting_structure": "a calculated one, made by putting other elements into a structure from the Materials Project or the Crystallography Open Database and relaxing it with the learned potential PET-OMat"}, "ground_state": {"method": "r²SCAN", "program": "dft", "energy_above_hull_meV_per_atom": 31, "magnetic_order": "none"}, "notes_on_the_results": {"notes": ["Among the atoms of Ti, Vzz lies along 2 different directions.", "Where the asymmetry is near 1, Vzz's sign and axis say little."]}, "run_times": {"this_property": ["r²SCAN single point with electric field gradients (10 atoms, 300 k-points): 19 s on 4 vCPUs (AMD EPYC)."]}}